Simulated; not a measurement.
{"step": "Ga–H → bare Ga + H in a nearby bond", "site": "a dangling bond on Ga, backed by two As and one O", "place": "0.5 Å into the GaAs from interface 2, the lower cation-terminated (001) face of GaAs under Al₂O₃", "stack": "Al₂O₃ on Ga-terminated GaAs(001)", "series": ["H that leaves one passivated site, to end in a nearby bond (at H121, a dangling bond on Ga, backed by two As and one O) in a stack of Al₂O₃ on Ga-terminated GaAs(001), by the charge", "the step X–H → bare X + H in a nearby bond (X is the site's own atom), at the dangling bonds in a stack of Al₂O₃ on Ga-terminated GaAs(001)"], "model": "The clean cell has 257 atoms and is 11.3 × 11.3 Å in the plane. It repeats 18 Å of GaAs and 13 Å of amorphous Al₂O₃, with no vacuum. The cell is a periodic stack of 18 Å of GaAs(001), at its own r²SCAN lattice in the plane, and 13 Å of amorphous Al₂O₃, of about 3.2 g/cm³. The channel's two faces have 31 Ga–O and 2 Ga–H bonds. The film has just enough oxygen to close every shell. The learned potentials NEP89 and PET-MAD melted the film and cooled it over about 140 ps, with restraints that kept the faces' chosen bonds, the layers and a small dipole, and kept it from crystallising. It was chosen from several such quenches for a clean gap and a weak field in the channel, in r²SCAN. r²SCAN made and undid 24 defects in it, to let it settle, and relaxed its atoms and its period. A real interface has many local structures, and this is only one model.", "method": "Plane-wave PAW DFT in our DFT code, with waves that fade out about a cutoff of 510 eV and end at 561, the one k-point (¼, ¼, ¼) and 0.01 eV of Gaussian smearing. A model of springs sketched routes for this step, with its possible partners and the sides from which they meet. A learned potential followed those, and proposed 2 routes. The meta-GGA r²SCAN took a single point at each one's top, and relaxed the ends of each, with all atoms free in a fixed lattice. It ran a climbing-image nudged elastic band of five inner images on 1 of them. The screened hybrid HSE06 then relaxed that route's ends and band again. The values in the double range-separated hybrid HISS are single points on HSE06's structures. The values in the GGA RPBE are single points on r²SCAN's structures. The periodic images of each stage's fitted dipole are removed by this study's own model of layered dielectrics. Every functional's start, top and end were solved with a search for lower electronic states. This is one step at one site of one model, and another mechanism can be lower. The energies have no vibrations, tunnelling or temperature.", "known_errors": "Against 10 measured activation energies of H₂'s reaction with dangling bonds and of the H's loss, with zero-point terms, HSE06 was 0.35 eV off on average (16% of their size). That missed our marks, but beat predicting no change between like cases. The others' mean misses were: HISS 0.36 eV (17%), r²SCAN 0.39 eV (18%). At the Si and Ge of a channel, its barriers counted from H₂ in the gas were on average 0.33 eV too low (21%), and its energies to free an H atom 0.48 eV too high (18%). Some of the measured barriers count from H₂ dissolved in the oxide, which could move that first error by 0.1 eV (6%) either way. Those are all in Si, SiGe, SiC or SiO₂, and no other material's, passivant's or step's energy was checked. In 162 cases drawn at random, a wider search from another seed found a top over 0.1 eV lower in r²SCAN for 11, by up to 1.05 eV (65% of its barrier). In 124 cases, VASP's r²SCAN barrier on the same structures differed by 0.01 eV on average (0.9%).", "conventions": "The reaction energy is the end's less the start's. Each is this route's own local minimum, with the reactants or the products side by side, and their lowest form can lie well under it. Atoms keep their numbers in the clean stack, but for added ones and the site's own H, which follow those, and z runs across the layers. Each near atom is given in one periodic image, so a bond may cross the cell's edge. An IAO charge is an atom's charge in our DFT code's intrinsic atomic orbitals.", "bonds_in_HSE06": {"broken": ["Ga1–H258", "As9–Ga17"], "formed": ["As9–H258", "Ga17–H258"]}, "barrier_eV": {"HSE06": 2.53, "HISS": 2.82, "r²SCAN": 2.5, "RPBE": 2.18}, "reverse_barrier_eV": {"HSE06": 0.22, "HISS": 0.27, "r²SCAN": 0.24, "RPBE": 0.19}, "reaction_energy_eV": {"HSE06": 2.31, "HISS": 2.55, "r²SCAN": 2.26, "RPBE": 1.98}, "agreement_of_the_functionals": {"spread_of_the_barrier": "0.64 eV, or 25% of HSE06's barrier", "all_give_the_reaction_energy_one_sign": true}, "paths": {"HSE06": {"distance_along_it_angstrom": [0.0, 0.97, 1.96, 2.82, 3.91, 4.84, 5.79], "uncorrected_energy_eV": [0.0, 0.52, 1.92, 1.72, 1.95, 2.53, 2.32], "lengths_angstrom": {"Ga1–H258": [1.56, 1.54, 1.67, 1.98, 2.09, 2.6, 3.29], "As9–Ga17": [2.44, 2.43, 2.42, 2.43, 2.42, 2.7, 3.2], "As9–H258": [3.35, 2.69, 1.84, 1.53, 1.54, 1.53, 1.54], "Ga17–H258": [4.41, 3.82, 3.34, 3.18, 2.95, 2.19, 1.88]}}, "r²SCAN": {"distance_along_it_angstrom": [0.0, 1.01, 1.92, 2.8, 3.89, 4.84, 5.79], "uncorrected_energy_eV": [0.0, 0.65, 1.82, 1.7, 1.96, 2.5, 2.26], "lengths_angstrom": {"Ga1–H258": [1.55, 1.54, 1.66, 1.93, 2.07, 2.63, 3.24], "As9–Ga17": [2.44, 2.43, 2.41, 2.43, 2.42, 2.7, 3.22], "As9–H258": [3.35, 2.63, 1.85, 1.54, 1.55, 1.53, 1.54], "Ga17–H258": [4.42, 3.78, 3.35, 3.17, 2.99, 2.2, 1.86]}}}, "hydrogen's_vibrations_in_r²SCAN": {"moving_atoms_with_all_others_held": ["H258"], "harmonic_modes_per_cm": {"start": [549, 642, 1941], "top": ["308i", 460, 1973], "end": [368, 637, 2029]}, "zero_point_energy_to_add_eV": {"barrier": {"H": -0.043, "D": -0.031}, "reverse_barrier": {"H": -0.037, "D": -0.026}, "reaction_energy": {"H": -0.006, "D": -0.004}}}, "rates": {"about": "Estimates as (kT/h) exp(−barrier/kT), with any zero-point term above, and with no entropy or tunnelling. They are for atoms that already lie as at that end, so the supply of a reactant isn't in them. A barrier under 0.15 eV has none, nor has a path with no top between its ends, or an end that is held or that lies over a dip. The isotope ratio is from the harmonic partition functions of the modes above. An error of 0.1 eV is a factor of 18 at 125 °C, and of 6 at 400 °C.", "forward at 125 °C": {"log10_per_second": {"HSE06": -18.6, "HISS": -22.2, "r²SCAN": -18.2, "RPBE": -14.1}, "spread_in_decades": 8.1, "rate_over_that_with_D_for_every_moving_H": 1.6}, "forward at 400 °C": {"log10_per_second": {"HSE06": -5.5, "HISS": -7.6, "r²SCAN": -5.2, "RPBE": -2.9}, "spread_in_decades": 4.7, "rate_over_that_with_D_for_every_moving_H": 1.5}, "reverse at 125 °C": {"log10_per_second": {"HSE06": 10.6, "HISS": 10.0, "r²SCAN": 10.3, "RPBE": 11.0}, "spread_in_decades": 1.0, "rate_over_that_with_D_for_every_moving_H": 1.6}, "reverse at 400 °C": {"log10_per_second": {"HSE06": 11.8, "HISS": 11.4, "r²SCAN": 11.6, "RPBE": 12.0}, "spread_in_decades": 0.6, "rate_over_that_with_D_for_every_moving_H": 1.5}}, "electrons_in_HSE06": {"gap of GaAs, eV": 1.25, "start": {"iao_charges": {"H258": -0.13, "Ga1": 0.39, "As9": -0.13, "Ga17": 0.12}}, "top": {"iao_charges": {"H258": 0.08, "Ga1": 0.15, "As9": -0.06, "Ga17": 0.16}, "localised orbitals over the valence edge of GaAs": [{"eV": 0.02, "spin": "both", "filling": 1.0, "largest_shares": {"Ga1": 0.33, "As16": 0.12, "As9": 0.08}}]}, "end": {"iao_charges": {"H258": -0.03, "Ga1": 0.11, "As9": 0.05, "Ga17": 0.23}, "localised orbitals over the valence edge of GaAs": [{"eV": 0.08, "spin": "both", "filling": 1.0, "largest_shares": {"Ga1": 0.36, "As16": 0.13, "As9": 0.07}}]}}, "ends_in_HSE06": {"start": [{"atom": "H258", "bonds_angstrom": {"Ga1": 1.558}}, {"atom": "Ga1", "bonds_angstrom": {"H258": 1.558, "O117": 1.892, "As16": 2.439, "As9": 2.454}, "bond_angles_degrees": [102.6, 106.9, 107.2, 111.4, 113.8, 115.0]}, {"atom": "As9", "bonds_angstrom": {"Ga2": 2.383, "Ga18": 2.4, "Ga17": 2.436, "Ga1": 2.454}, "bond_angles_degrees": [96.6, 101.9, 110.7, 112.4, 115.7, 118.5]}, {"atom": "Ga17", "bonds_angstrom": {"As9": 2.436, "As25": 2.475, "As30": 2.481, "As14": 2.513}, "bond_angles_degrees": [102.7, 106.3, 106.5, 112.4, 113.9, 114.2]}], "end": [{"atom": "H258", "bonds_angstrom": {"As9": 1.535, "Ga17": 1.877}, "bond_angles_degrees": [139.3]}, {"atom": "Ga1", "bonds_angstrom": {"O117": 2.054, "As16": 2.621, "As9": 2.684}, "bond_angles_degrees": [86.1, 91.5, 95.0]}, {"atom": "As9", "bonds_angstrom": {"H258": 1.535, "Ga18": 2.397, "Ga2": 2.399, "Ga1": 2.684}, "bond_angles_degrees": [98.6, 99.9, 102.0, 107.2, 115.1, 130.9]}, {"atom": "Ga17", "bonds_angstrom": {"H258": 1.877, "As25": 2.428, "As14": 2.446, "As30": 2.483}, "bond_angles_degrees": [74.6, 107.7, 111.1, 111.4, 117.4, 123.5]}]}, "near_atoms_in_HSE06_angstrom": {"start": {"H258": [-0.46, -0.31, -2.99], "As9": [1.4, 0.25, -0.25], "Ga17": [-0.06, 1.88, 0.82], "Ga1": [0.19, -1.16, -1.86], "As16": [-1.38, -2.36, -0.43], "As30": [-1.43, 0.48, 2.34], "Ga18": [2.84, -1.07, 1.13], "As14": [-1.46, 3.21, -0.79], "Ga2": [2.92, 1.82, -1.2], "Ga33": [-0.02, -0.98, 3.74], "O117": [1.28, -2.46, -2.69], "O122": [1.8, 3.0, -1.94], "As25": [1.39, 3.27, 2.28], "O126": [-2.94, 0.57, -3.52], "O118": [4.04, 0.69, -2.34], "As12": [4.16, -2.36, -0.47], "O173": [1.97, 1.55, -4.28], "Al238": [1.53, -2.26, -4.48], "O249": [3.13, -1.32, -4.11], "O128": [-2.81, -2.77, -3.68], "Ga24": [-2.82, 4.66, 0.74], "O183": [0.8, -0.73, -5.37], "Al230": [-2.22, 1.37, -4.97], "O250": [-0.56, 1.88, -5.4], "O220": [-0.22, -2.92, -4.88], "Al243": [0.96, 1.02, -5.62], "O232": [-2.16, -0.6, -5.59], "Al184": [-0.7, -1.53, -5.83]}, "top, those over 0.1 Å from the start": {"H258": [0.0, 0.0, 0.0], "As9": [1.48, 0.14, -0.35], "Ga17": [-0.04, 2.0, 0.9], "Ga1": [-0.01, -1.03, -2.39], "As16": [-1.33, -2.28, -0.47], "Ga2": [2.91, 1.92, -1.22], "O117": [1.25, -2.56, -2.78]}, "end, those over 0.1 Å from the start": {"H258": [0.43, 0.53, 0.46], "As9": [1.52, -0.03, -0.48], "Ga17": [-0.27, 2.18, 1.0], "Ga1": [-0.07, -1.02, -2.4], "As16": [-1.32, -2.28, -0.46], "O117": [1.25, -2.54, -2.78]}}, "run_times": ["r²SCAN relaxation in our DFT code (257 atoms): 99 s on 16 vCPUs (AMD EPYC).", "r²SCAN single point with a search for lower states in our DFT code (257 atoms): 109 s on 32 vCPUs (AMD EPYC).", "sketches of the reaction's routes from a model of springs: 4 s on 2 vCPUs (AMD EPYC).", "searches for saddles and their ends with a learned potential, and not DFT (257 atoms): 33 s on one shared H100.", "r²SCAN single point in our DFT code, 2 runs (257 atoms): 76 to 99 s each on 16 vCPUs (AMD EPYC, Intel Xeon).", "r²SCAN relaxation of a reaction's end in our DFT code, 4 runs (257 atoms): 151 to 343 s each on 16 vCPUs (AMD EPYC, Intel Xeon).", "r²SCAN elastic band in our DFT code (257 atoms): 1,063 s on 32 vCPUs (AMD EPYC 9755).", "r²SCAN single point with a search for lower states in our DFT code, 3 runs (257 atoms): 15 s each on one H100.", "HSE06 relaxation in our DFT code (257 atoms): 25 s on one H200.", "HSE06 single point with a search for lower states in our DFT code (257 atoms): 46 s on one H200.", "HSE06 relaxation of a reaction's end in our DFT code, 2 runs (257 atoms): 21 to 22 s each on one H100.", "HSE06 elastic band in our DFT code (257 atoms): 115 s on one H100.", "HSE06 single point with a search for lower states in our DFT code, 3 runs (257 atoms): 50 to 54 s each on one H100.", "HISS single point with a search for lower states in our DFT code, 3 runs (257 atoms): 64 to 95 s each on one H100.", "HISS single point with a search for lower states in our DFT code (257 atoms): 120 s on one H200.", "RPBE single point with a search for lower states in our DFT code, 3 runs (257 atoms): 13 to 14 s each on one H100.", "RPBE single point with a search for lower states in our DFT code (257 atoms): 240 s on 32 vCPUs (Intel Xeon).", "r²SCAN displacements of hydrogen in our DFT code, 3 runs (257 atoms): 233 to 600 s each on 16 vCPUs (AMD EPYC, Intel Xeon)."]}